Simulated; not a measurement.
{"formula": "SrCu2Ga5", "space_group": "Immm", "property": "relaxed structure and formation energy", "method": {"name": "r²SCAN", "program": "dft", "known_error": "On alloys and other crystals with few anions or none in our tests, it missed measured formation enthalpies by 0.05 eV per atom and volumes by 1.5% on average. Its competing phases and elements may have used any of our builds. Put on one zero, their energies agreed within 0.13 meV per atom in nine of ten, but about one magnetic run in fifty ended in another state."}, "notes": ["A learned potential took the relaxation's first steps, and DFT finished it. No distortion of lower symmetry was looked for, except any that an order of spins or orbitals brings, so the crystal may be unstable against one.", "The hull is built from a list of measured and predicted phases of these elements, in the same method. Most of those were relaxed by a learned potential and then loosely by DFT, which in a few left the potential's cell as it was.", "In our tests the cohesive energies of 22 transition metals missed by 0.4 eV per atom on average, and a compound carries its elements' errors in proportion.", "The states at the Fermi level are averaged over about 0.1 eV.", "A label such as Ga1 counts that element's sites, in the structure's order.", "The formation energy is relative to fcc Sr (ferromagnetic in r²SCAN, unlike the real metal; the moments lower that metal by about 8 meV per Sr atom), fcc Cu and α-Ga.", "Our list of phases has no other structure of this formula, so none was compared."], "values": {"formation_energy_eV_per_atom": -0.3, "energy_above_hull_meV_per_atom": 43, "cohesive_energy_eV_per_atom": 3.27, "band_gap_eV": 0.0, "states_at_fermi_level_per_eV_per_atom": 0.27, "unenhanced_sommerfeld_coefficient_mJ_per_K2_per_mol_of_atoms": 0.65, "density_g_per_cm3": 6.58, "volume_Å3_per_atom": 17.76, "magnetic_order": "none", "dimensions_of_bonding": 3, "is_polar": false, "nearest_neighbours_Å": {"Cu–Ga": 2.38, "Sr–Cu": 3.27}, "neighbours": {"Sr": "4 Cu at 3.27 Å and 14 Ga (8 at 3.35, 2 at 3.55 and 4 at 3.70 Å)", "Cu": "7 Ga (1 at 2.38, 2 at 2.45 and 4 at 2.59 Å) and 2 Sr at 3.27 Å", "Ga1": "2 Cu at 2.38 Å (180° apart), 8 Ga at 2.85 Å and 2 Sr at 3.55 Å", "Ga2": "3 Cu (1 at 2.45 and 2 at 2.59 Å), 6 Ga at 2.69 to 2.98 Å and 3 Sr (2 at 3.35 and 1 at 3.70 Å)"}, "lowest_mixture_of_other_formulas": [{"formula": "SrGa4", "space_group": "I4/mmm", "share_of_atoms": 0.625, "formation_energy_eV_per_atom": -0.479, "structure_is_from": "the Materials Project"}, {"formula": "Cu9Ga4", "space_group": "P-43m", "share_of_atoms": 0.283, "formation_energy_eV_per_atom": -0.118, "structure_is_from": "the Materials Project"}, {"formula": "Cu10Ga7", "space_group": "C2/m", "share_of_atoms": 0.092, "formation_energy_eV_per_atom": -0.121, "structure_is_by_analogy": true}], "energy_above_that_mixture_meV_per_atom": 43}, "structure": {"cell": {"a": 4.059, "b": 7.093, "c": 9.868}, "sites": [["Sr", "2a", 0, 0, 0], ["Cu", "4j", 0.5, 0, 0.2592], ["Ga", "2d", 0.5, 0, 0.5], ["Ga", "8l", 0, 0.1894, 0.3491]], "relaxed_in": "r²SCAN", "before_relaxation": {"source": "a calculated one from the Alexandria database", "space_group": "C2/m", "cell": {"a": 10.723, "b": 7.196, "c": 4.13, "beta": 111.39}, "sites": [["Sr", "2a", 0, 0, 0], ["Cu", "4i", 0.2589, 0, 0.7536], ["Ga", "2b", 0, 0.5, 0], ["Ga", "8j", 0.1494, 0.3089, 0.6532]]}}, "notes_on_the_results": {"notes": ["The crystal's relaxation began in space group C2/m with 8 atoms in the primitive cell, and ended within 0.03 Å of the higher symmetry of space group Immm.", "The relaxed crystal is itself among the listed phases, one from Alexandria.", "No moments survive from a start with parallel spins."]}, "run_times": {"relaxation_and_ground_state": ["The learned potential PET-MAD, first guess at the structure, which DFT may not use (8 atoms): 13 s on 4 vCPUs (AMD EPYC).", "r²SCAN single point, 2 runs (8 atoms): 12 s (288 k-points, light settings) and 13 s (72 k-points, spin-polarised) on 4 vCPUs (AMD EPYC).", "r²SCAN single point (8 atoms, 288 k-points, spin-polarised, light settings): 8 s on 16 vCPUs (AMD EPYC).", "r²SCAN relaxation, 2 runs (8 atoms): 12 s (288 k-points, 7 steps) and 23 s (640 k-points, 6 steps) on 16 vCPUs (AMD EPYC).", "r²SCAN single point with band energies (8 atoms, 320 k-points, bands at 244 k-points): 13 s on 16 vCPUs (AMD EPYC).", "Together these used 17 vCPU-minutes."]}}